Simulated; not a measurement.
{"formula": "PdCrO2", "space_group": "R-3m", "property": "relaxed structure and ground state", "method": {"name": "vdW-DF3-opt2", "program": "VASP 6.6.1", "in_general": "The crystal is relaxed with density functional theory in VASP, a plane-wave PAW code, using vdW-DF3-opt2, a nonlocal van der Waals functional, with spin. DFT starts from a learned potential's guess (PET-MAD or PET-OMat) where that lies near the starting structure, and from the starting structure too where the guess goes far. A few collinear magnetic orders are tried wherever a moment survives, and the relaxation keeps the starting symmetry unless such an order lowers it. All this is at 0 K, for perfectly ordered crystals, without zero-point energy, spin–orbit coupling or a Hubbard U. VASP gives the energies, forces and stresses, and our own optimiser moves the atoms and the cell, with the stress corrected for the finite cutoff.", "caveats": ["This functional's exchange is a GGA's, which makes a magnetic insulator's gap far too narrow, or closes it. In our test rev-vdW-DF2 gave NiCl₂ 1.0 eV, where HSE06 gave 4.2.", "The ground state's runs didn't search the filling of the open d or f shell, so a state of lower energy, perhaps with a gap, may have been missed."]}, "notes": ["This functional's exchange is a GGA's, which makes a magnetic insulator's gap far too narrow, or closes it. In our test rev-vdW-DF2 gave NiCl₂ 1.0 eV, where HSE06 gave 4.2."], "structure": {"cell": {"a": 2.887, "c": 18.316}, "sites": [["Pd", "3a", 0, 0, 0], ["Cr", "3b", 0, 0, 0.5], ["O", "6c", 0, 0, 0.11]], "relaxed_in": "vdW-DF3-opt2", "starting_structure": "a calculated one from the Materials Project", "before_relaxation": {"space_group": "R-3m", "cell": {"a": 2.944, "c": 18.058}, "sites": [["Pd", "3a", 0, 0, 0], ["Cr", "3b", 0, 0, 0.5], ["O", "6c", 0, 0, 0.1113]]}}, "values": {"volume_Å3_per_atom": 11.02, "density_g_per_cm3": 7.17, "formation_energy_eV_per_atom": -1.52, "band_gap_eV": 0.0, "magnetic_order": "antiferromagnetic", "net_spin_moment_μB_per_formula_unit": 0.0, "largest_atomic_spin_moment_μB": 2.16}, "notes_on_the_results": {"notes": ["Relaxed PdCrO₂: space group R-3m, 4 atoms in the primitive cell, 11.02 Å³ per atom, 7.17 g/cm³", "Neighbours: Pd has 2 O at 2.02 Å (180° apart) and 6 Pd at 2.89 Å. Cr has 6 O at 1.96 Å [CrO₆ octahedron, angles 85 to 95°]. O has 3 Cr at 1.96 Å and 1 Pd at 2.02 Å. The shortest Cr–Cr distance is 2.89 Å and Pd–Cr 3.48 Å.", "Formation energy: −1.520 eV per atom, from fcc Pd (space group Fm-3m, ferromagnetic in vdW-DF3-opt2, unlike the real metal), antiferromagnetic bcc Cr (space group Im-3m) and O₂ molecules.", "Magnetism: antiferromagnetic, with no net moment. Spins are opposed in 2/3 of the Cr–Cr pairs at 2.89 Å. The moments within atomic spheres, whose radii are about 0.4 of each atom's shortest bond and so grow with it, are Cr ±2.16 μB.", "This is the lowest state found from 11 collinear starts. On the structure relaxed from parallel spins, rougher runs with fewer k-points give the states these energies in meV per Cr, by the share of Cr–Cr pairs that are opposed: this order (2/3 at 2.94 Å, 1/3 at 5.09 Å and 2/3 at 6.25 Å), −59; 2/3 at 2.94 Å, 2/3 at 5.09 Å and 1/3 at 6.25 Å, −55; 2/3 at 2.94 Å, 2/3 at 5.09 Å and 2/3 at 6.25 Å, −49; 2/3 at 2.94 Å, 1/3 at 5.09 Å and 1/3 at 6.25 Å, −44; parallel, 0. With each relaxed and with the full k-points, this state lies 91 meV per Cr below parallel spins. The list leaves out further states, from −33 up.", "This order strains the crystal by up to 0.7% and shifts atoms by up to 0.05 Å, which is averaged out in the structure above.", "Band gap (vdW-DF3-opt2): none, so it is a metal. Its electrons could fill whole bands, but these overlap the next by at least 0.70 eV. The density of states at the Fermi level, averaged over about 0.1 eV, is 0.16 per eV per atom."]}, "run_times": {"this_calculation": ["VASP, vdW-DF3-opt2 single point, 10 runs (light settings): from 19 s (4 atoms, 100 k-points, spin-polarised) to 81 s (8 atoms, 196 k-points, spin-polarised) on 16 vCPUs, summing to 7.4 min.", "VASP, vdW-DF3-opt2 single point, 8 runs (16 atoms, spin-polarised): from 2.1 min (108 k-points, light settings) to 23 min (784 k-points) on 32 vCPUs (AMD EPYC), summing to 59 min.", "The learned potential PET-OMat, finite-difference Hessian to precondition DFT's relaxation, 6 runs: from 8 s (4 atoms) to 11 s (16 atoms) on 4 vCPUs (Intel Xeon), summing to 57 s.", "VASP, vdW-DF3-opt2 relaxation, 2 runs (4 atoms, spin-polarised): 2.5 min (400 k-points, 4 steps) and 7.3 min (2,700 k-points, 3 steps) on 16 vCPUs (Intel Xeon).", "VASP, vdW-DF3-opt2 relaxation, 4 runs (16 atoms, spin-polarised): from 14 min (120 k-points, 5 steps) to 70 min (784 k-points, 4 steps) on 32 vCPUs, summing to 2.4 h.", "VASP, vdW-DF3-opt2 single point with band energies (16 atoms, 784 k-points, bands at 179 k-points, spin-polarised): 22 min on 32 vCPUs (AMD EPYC).", "Together these used 125 vCPU-hours."]}}